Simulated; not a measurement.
{"material": "amorphous SiO₂/largely crystalline HfO₂ with an oxide layer of 75% Mo and 25% Tc", "family": "dipole layers between amorphous silica and largely crystalline hafnia", "design": {"dopant": "Tc", "codopant": "Mo", "share": 75}, "added_cations_1e14_per_cm2": {"Mo": 5.44, "Tc": 1.81}, "method": "Learned potentials made this structure. NEP89 quenched the two films, and PET-MAD relaxed them, and then, with every mass set to 25 u, melted the middle of the stack at 5000 K, held it at 3200 K for 4.5 ps, cooled it to 1400 K in 9 ps and then to 100 K, and relaxed it. r²SCAN at 500 eV (PAW, Γ point, dipole correction) then relaxed it for up to 12 steps, towards 0.12 eV/Å. Atoms tagged 0 stayed where the potentials put them, and those tagged 2 moved as one body. The undoped stacks' and crystalline oxides' values were calculated beforehand in the DFT code, with the same PAW files. A threshold shift is the vacuum step of a blank, which is the same stack with a layer of HfO₂, less this stack's. In trials with Tc alone, no chain of bonds joined the silica to the hafnia in 8 of 11 cells. The shift of such a cell is that of two separate faces with the oxide between them, and not of a bonded gate stack.", "check_against_measurements": "This method missed its check: for six elements, differences between mean shifts were 0.32 V off, where 0.25 was allowed and predicting no change gives 0.44. That supports a large change's direction, and not its size. The other quantities are unchecked. No measured shift was compared for Mo. No measured shift was compared for Tc.", "limits": "There is no silicon channel, gate metal or fixed charge, and the layer was put at the interface by hand. The potentials have no explicit long-range electrostatics. PET-MAD's energies favour large dipoles more than r²SCAN's do, so it probably exaggerates differences between layers. The slab's free faces can set its gap. The melt's height is fixed by an assumed volume for each oxide, which the added thickness mostly repeats.", "note": "This is one small glass. Its step scatters from glass to glass by 0.6 to 1.2 V, depending on the layer, so only the mean of many is a prediction. A state's shares are as the DFT code divides it among the atoms, and another division would give other shares.", "zero_of_the_shifts": "The blank only adds HfO₂ to HfO₂, which should shift nothing, yet its vacuum step lies 0.26 ± 0.05 V from that of the stack with no layer, for an unknown cause. So the zero of these shifts is unsure by about that much, and those from the blank were mostly more negative than the measured ones.", "r2SCAN": {"vacuum_step_hafnia_less_silica_eV": 1.047, "slab_gap_eV": 0.3, "highest_filled_state_shares": {"O": 0.96, "Si": 0.0, "Hf": 0.04, "Mo": 0.0, "Tc": 0.0}, "lowest_empty_state_shares": {"O": 0.46, "Si": 0.01, "Hf": 0.02, "Mo": 0.18, "Tc": 0.33}, "threshold_shift_V": -2.572, "largest_force_left_eV_per_angstrom": 0.189, "dopants": {"Mo": {"effective_coordination_number": 3.92, "oxygen_bond_angstrom": 1.78, "share_of_its_oxygens_on_Si": 0.12, "share_of_its_oxygens_on_Hf": 0.67}, "Tc": {"effective_coordination_number": 4.08, "oxygen_bond_angstrom": 1.737, "share_of_its_oxygens_on_Si": 0.0, "share_of_its_oxygens_on_Hf": 0.56}}, "Si_O_Si_bridges": 46, "oxygens_on_one_Si": 4, "O_O_bonds": 0}, "structure_from_the_learned_potentials": {"cell_angstrom": [10.5, 10.5, 31.0], "elements": "O Si Si O O O Si O O O O Si O Si Si O Si Si O O O Si Si O O O O O O O O O Si O O O Si Si O O O Si O O O O Si O Si O Si O O O O Si O O Si Si O O Si Si O O Si O Si O O O Hf O O Hf O O Hf O O O Hf Hf Hf O O Hf O O Hf O O Hf O O O Hf O O O O O O Hf Hf O O O O O O O O O O O Hf Hf O O O O O O Hf Hf O O Hf O O Hf Hf Hf O O O O Hf O Hf Hf Hf O O Mo O Mo O O O O O O O O Mo Mo O O O Mo O O O Tc O O Tc O O O Mo O O O", "tags": "110111100111101011111011101101111001010000000011000001100111110010010000122122112221122122111222111111122111211212221221112122122211222221111221111111111111111111111111111111111", "positions_angstrom": [[0.07, 3.713, 15.144], [2.405, 8.526, 9.036], [0.545, 3.571, 8.703], [1.482, 4.718, 13.183], [0.143, 4.51, 9.96], [8.776, 2.862, 10.973], [6.717, 1.74, 12.681], [4.433, 6.752, 5.116], [5.133, 9.379, 5.612], [7.727, 9.587, 10.114], [4.844, 5.496, 9.336], [9.812, 5.738, 10.605], [4.062, 1.618, 9.528], [8.955, 9.348, 6.753], [5.039, 10.05, 13.612], [5.259, 4.156, 5.172], [10.452, 8.315, 11.627], [6.439, 9.983, 11.033], [0.099, 1.487, 22.172], [3.139, 9.919, 8.609], [8.619, 5.265, 11.622], [8.358, 6.497, 8.006], [2.343, 9.791, 11.862], [6.732, 3.371, 12.498], [7.941, 7.98, 15.357], [4.256, 7.725, 7.553], [8.994, 6.538, 9.471], [0.289, 6.73, 11.438], [6.817, 6.023, 7.93], [5.618, 1.112, 13.701], [9.025, 8.32, 12.464], [6.153, 9.369, 12.547], [4.49, 0.127, 9.02], [9.848, 2.943, 7.729], [9.446, 10.3, 7.967], [3.587, 9.856, 12.879], [4.066, 5.213, 5.55], [2.653, 1.955, 10.21], [5.896, 3.523, 7.582], [5.955, 1.586, 5.657], [10.474, 4.151, 5.439], [6.244, 3.152, 6.036], [1.408, 8.662, 7.79], [2.59, 8.597, 5.549], [10.284, 9.016, 5.827], [8.441, 7.936, 7.326], [7.676, 3.977, 11.304], [9.736, 0.653, 10.614], [6.064, 0.06, 6.27], [7.864, 3.404, 5.85], [1.165, 8.214, 6.256], [2.559, 4.74, 5.102], [1.379, 4.453, 7.606], [1.451, 2.334, 9.215], [2.18, 0.787, 11.239], [1.242, 4.994, 6.054], [0.971, 6.608, 6.085], [2.603, 6.881, 9.139], [9.365, 1.645, 11.816], [9.237, 10.002, 9.596], [5.13, 9.666, 10.155], [6.926, 4.185, 9.913], [9.262, 3.897, 6.514], [3.867, 6.323, 8.343], [0.942, 9.254, 12.521], [5.434, 0.229, 7.77], [4.122, 8.143, 5.955], [10.227, 8.813, 10.095], [6.134, 4.733, 8.644], [9.126, 5.378, 7.156], [7.634, 10.082, 6.113], [3.843, 5.244, 7.149], [2.222, 5.582, 21.822], [5.534, 7.848, 24.081], [5.533, 0.071, 23.887], [8.256, 0.764, 18.274], [9.034, 7.847, 24.079], [7.286, 5.361, 25.842], [9.047, 6.255, 21.653], [7.157, 6.35, 22.239], [9.036, 0.07, 23.888], [0.283, 2.92, 25.892], [9.034, 4.068, 25.469], [9.478, 8.474, 19.356], [3.767, 7.656, 19.404], [3.783, 5.362, 25.842], [9.032, 2.596, 24.079], [1.037, 5.79, 14.965], [3.783, 8.17, 25.894], [7.284, 2.92, 25.898], [9.268, 10.398, 21.544], [3.991, 1.322, 21.885], [0.373, 6.466, 22.327], [9.035, 9.317, 25.471], [0.284, 8.169, 25.894], [0.285, 0.112, 25.845], [2.823, 4.392, 15.532], [0.362, 2.668, 20.586], [8.036, 10.01, 19.787], [1.941, 1.581, 19.907], [9.012, 3.944, 21.101], [2.11, 6.818, 20.147], [3.728, 4.333, 21.598], [0.283, 5.362, 25.842], [2.035, 4.067, 25.469], [3.645, 7.755, 16.2], [3.799, 6.828, 22.268], [9.624, 6.372, 19.712], [7.284, 0.11, 25.845], [0.148, 9.744, 20.34], [7.604, 1.38, 21.962], [9.036, 5.321, 23.885], [9.618, 9.864, 17.629], [2.035, 0.07, 23.888], [5.535, 5.322, 23.886], [5.535, 2.596, 24.082], [0.379, 7.754, 18.013], [5.535, 4.068, 25.469], [7.284, 6.732, 24.369], [9.144, 2.213, 16.932], [2.81, 3.234, 11.235], [7.989, 5.447, 16.762], [2.035, 2.596, 24.08], [5.216, 6.526, 19.935], [3.784, 2.92, 25.895], [3.784, 1.481, 24.37], [5.292, 5.569, 21.71], [7.285, 8.169, 25.896], [2.033, 5.321, 23.886], [2.034, 9.317, 25.47], [7.067, 2.367, 19.155], [10.435, 3.832, 18.545], [0.283, 6.732, 24.368], [5.535, 9.318, 25.471], [0.283, 1.481, 24.369], [2.034, 7.848, 24.078], [3.784, 0.111, 25.846], [8.907, 8.271, 21.394], [4.568, 0.965, 18.992], [0.876, 5.894, 18.793], [1.158, 4.493, 20.496], [7.283, 1.482, 24.371], [3.784, 6.732, 24.368], [4.894, 0.149, 17.067], [7.624, 7.796, 18.242], [6.758, 0.388, 17.049], [3.449, 0.719, 20.373], [2.635, 6.918, 14.77], [0.429, 9.155, 16.352], [1.39, 2.192, 16.948], [4.848, 9.513, 15.141], [3.34, 9.448, 20.434], [2.71, 2.259, 13.904], [6.909, 6.465, 13.32], [2.409, 8.734, 10.652], [6.341, 3.77, 21.353], [9.528, 5.867, 14.056], [8.379, 7.145, 13.759], [7.217, 6.952, 16.778], [8.266, 1.236, 12.95], [6.417, 1.105, 11.209], [9.32, 1.641, 19.898], [1.776, 3.048, 12.768], [4.492, 8.884, 17.869], [0.042, 10.404, 15.277], [3.476, 3.893, 18.184], [0.068, 3.213, 16.834], [5.49, 6.808, 16.336], [2.934, 6.75, 17.741], [3.893, 3.54, 16.59], [0.206, 2.11, 12.601], [3.942, 1.774, 16.325], [0.157, 7.706, 15.315], [7.623, 2.762, 20.797], [0.69, 5.229, 16.843], [5.457, 4.066, 16.308], [2.224, 9.319, 16.485]]}, "structure_after_r2SCAN": {"cell_angstrom": [10.5, 10.5, 31.0], "elements": "O Si Si O O O Si O O O O Si O Si Si O Si Si O O O Si Si O O O O O O O O O Si O O O Si Si O O O Si O O O O Si O Si O Si O O O O Si O O Si Si O O Si Si O O Si O Si O O O Hf O O Hf O O Hf O O O Hf Hf Hf O O Hf O O Hf O O Hf O O O Hf O O O O O O Hf Hf O O O O O O O O O O O Hf Hf O O O O O O Hf Hf O O Hf O O Hf Hf Hf O O O O Hf O Hf Hf Hf O O Mo O Mo O O O O O O O O Mo Mo O O O Mo O O O Tc O O Tc O O O Mo O O O", "tags": "110111100111101011111011101101111001010000000011000001100111110010010000122122112221122122111222111111122111211212221221112122122211222221111221111111111111111111111111111111111", "positions_angstrom": [[0.792, 3.803, 14.889], [2.432, 8.52, 9.03], [0.545, 3.571, 8.703], [2.029, 5.018, 13.072], [0.142, 4.559, 9.915], [8.851, 2.925, 10.942], [6.841, 1.821, 12.633], [4.433, 6.752, 5.116], [5.133, 9.379, 5.612], [7.807, 9.597, 10.11], [4.845, 5.496, 9.334], [9.837, 5.788, 10.579], [4.034, 1.659, 9.536], [8.955, 9.348, 6.753], [5.179, 10.151, 13.586], [5.259, 4.156, 5.172], [10.573, 8.331, 11.627], [6.526, 10.047, 11.012], [0.519, 1.869, 22.054], [3.16, 9.918, 8.607], [8.647, 5.332, 11.6], [8.358, 6.497, 8.006], [2.5, 9.74, 11.845], [6.802, 3.446, 12.46], [8.39, 8.312, 15.573], [4.256, 7.725, 7.553], [9.017, 6.6, 9.452], [0.366, 6.754, 11.366], [6.817, 6.023, 7.93], [5.718, 1.218, 13.624], [9.208, 8.369, 12.545], [6.272, 9.451, 12.526], [4.486, 0.175, 9.031], [9.848, 2.943, 7.729], [9.446, 10.3, 7.967], [3.725, 9.905, 12.875], [4.066, 5.213, 5.55], [2.625, 1.95, 10.278], [5.896, 3.523, 7.582], [5.955, 1.586, 5.657], [10.474, 4.151, 5.439], [6.244, 3.152, 6.036], [1.408, 8.662, 7.79], [2.59, 8.597, 5.549], [10.284, 9.016, 5.827], [8.441, 7.936, 7.326], [7.744, 4.034, 11.269], [9.794, 0.71, 10.625], [6.064, 0.06, 6.27], [7.864, 3.404, 5.85], [1.165, 8.214, 6.256], [2.559, 4.74, 5.102], [1.379, 4.453, 7.606], [1.443, 2.354, 9.254], [2.214, 0.664, 11.152], [1.242, 4.994, 6.054], [0.971, 6.608, 6.085], [2.574, 6.86, 9.089], [9.495, 1.752, 11.815], [9.309, 10.045, 9.613], [5.192, 9.758, 10.16], [6.976, 4.2, 9.879], [9.262, 3.897, 6.514], [3.867, 6.323, 8.343], [1.125, 9.182, 12.518], [5.434, 0.229, 7.77], [4.122, 8.143, 5.955], [10.336, 8.884, 10.112], [6.134, 4.733, 8.644], [9.126, 5.378, 7.156], [7.634, 10.082, 6.113], [3.843, 5.244, 7.149], [2.623, 5.989, 21.731], [5.954, 8.32, 23.962], [5.953, 0.544, 23.769], [8.685, 1.11, 18.172], [9.454, 8.32, 23.961], [7.706, 5.834, 25.723], [9.47, 6.598, 21.568], [7.574, 6.774, 22.105], [9.456, 0.543, 23.769], [0.703, 3.393, 25.773], [9.454, 4.541, 25.35], [9.906, 8.811, 19.279], [4.112, 8.013, 19.474], [4.203, 5.834, 25.724], [9.452, 3.069, 23.961], [1.456, 6.02, 14.813], [4.203, 8.642, 25.776], [7.704, 3.392, 25.779], [9.69, 10.762, 21.454], [4.427, 1.78, 21.788], [0.786, 6.899, 22.214], [9.455, 9.79, 25.352], [0.704, 8.642, 25.775], [0.705, 0.585, 25.726], [3.45, 4.66, 15.465], [0.8, 3.017, 20.49], [8.471, 10.386, 19.68], [2.379, 1.922, 19.809], [9.453, 4.312, 20.947], [2.38, 7.24, 20.063], [4.147, 4.748, 21.57], [0.703, 5.835, 25.724], [2.455, 4.54, 25.35], [3.979, 8.018, 16.236], [4.2, 7.287, 22.05], [10.071, 6.695, 19.622], [7.704, 0.583, 25.726], [0.568, 10.112, 20.22], [8.036, 1.801, 21.792], [9.456, 5.794, 23.766], [10.059, 10.197, 17.524], [2.455, 0.543, 23.769], [5.955, 5.794, 23.767], [5.955, 3.069, 23.963], [0.631, 7.967, 17.764], [5.955, 4.541, 25.35], [7.704, 7.205, 24.25], [9.603, 2.546, 16.701], [2.74, 3.163, 11.352], [8.393, 5.805, 16.876], [2.455, 3.068, 23.961], [5.597, 6.859, 19.786], [4.204, 3.393, 25.776], [4.204, 1.954, 24.252], [5.721, 5.965, 21.61], [7.705, 8.642, 25.777], [2.453, 5.794, 23.767], [2.454, 9.79, 25.351], [7.528, 2.714, 18.953], [11.023, 4.008, 18.382], [0.703, 7.204, 24.249], [5.955, 9.79, 25.352], [0.703, 1.954, 24.25], [2.454, 8.32, 23.959], [4.204, 0.584, 25.727], [9.32, 8.64, 21.271], [5.032, 1.306, 18.907], [1.302, 6.193, 18.676], [1.6, 4.849, 20.385], [7.703, 1.954, 24.252], [4.204, 7.205, 24.249], [5.316, 0.432, 17.059], [7.935, 8.126, 18.376], [7.189, 0.552, 16.989], [3.897, 1.11, 20.308], [2.994, 7.204, 14.766], [0.664, 9.339, 16.188], [1.803, 2.266, 16.827], [5.085, 9.706, 15.142], [3.785, 9.85, 20.446], [2.889, 2.367, 13.982], [7.37, 6.639, 13.795], [2.6, 8.655, 10.649], [6.772, 4.199, 21.098], [9.935, 5.887, 13.969], [8.896, 7.295, 14.037], [7.562, 7.283, 16.907], [8.389, 1.352, 12.949], [6.569, 1.168, 11.16], [9.775, 2.014, 19.742], [1.869, 3.256, 13.005], [4.712, 9.228, 17.861], [0.22, 10.517, 15.05], [3.777, 4.128, 18.161], [0.602, 3.416, 16.687], [5.838, 7.13, 16.417], [3.254, 7.019, 17.762], [4.419, 3.841, 16.627], [0.345, 2.269, 12.545], [4.476, 2.097, 16.246], [0.371, 7.833, 15.081], [8.056, 3.154, 20.609], [1.1, 5.408, 16.669], [5.997, 4.395, 16.556], [2.423, 9.536, 16.319]]}, "run_times": ["melt and quench of 2 cells with the learned potential PET-MAD, 64 runs (177 atoms): 2,484 to 8,202 s each on 4 vCPUs (AMD EPYC, Intel Xeon).", "r²SCAN relaxation, 128 runs (177 atoms): 149 to 1,150 s each on 16 vCPUs (AMD EPYC, Intel Xeon).", "HSE06 single point, 4 runs (177 atoms): 838 to 1,922 s each on 16 vCPUs (AMD EPYC, Intel Xeon)."]}